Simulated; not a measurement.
{"formula": "ZnScInF6", "space_group": "P312", "property": "lattice thermal conductivity", "of": {"temperature_K": 600}, "method": {"name": "the phonons' Boltzmann equation with three-phonon, four-phonon and isotope scattering, and wave-like tunnelling between branches, on forces from r²SCAN", "program": "The DFT code, phono3py 4.13 and FourPhonon 1.3, with our own scripts for the force constants", "known_error": "In our tests near 300 K, some in PBEsol, crystals that were too anharmonic for this method or had imaginary modes came out at 0.3 to 4 times the measured value."}, "notes": ["The crystal is taken as perfectly ordered, and any mixing of its elements on one kind of site, as in a solid solution, would usually lower the conductivity, and greatly if their masses differ widely.", "Wavevectors q are in the reciprocal axes of the conventional cell.", "The remaining notes are on the crystal's structure and ground state.", "The gap of a halide in r²SCAN is typically 25 to 35% too narrow, by our tests."], "caution": "Some of these results are doubtful; see the notes after them.", "values": {"conductivity_W_per_m_K": null}, "structure": {"cell": {"a": 5.464, "c": 5.86}, "sites": [["Zn", "1a", 0, 0, 0], ["Sc", "1c", "1/3", "2/3", 0], ["In", "1f", "2/3", "1/3", 0.5], ["F", "6l", 0.0497, 0.3352, 0.811]], "relaxed_in": "r²SCAN", "starting_structure": "a calculated one from the Alexandria database"}, "ground_state": {"method": "r²SCAN", "program": "dft", "energy_above_hull_meV_per_atom": 67, "magnetic_order": "none"}, "notes_on_the_results": {"notes": ["The conductivity isn't settled, since in displacements as large as thermal motion's at 600 K the cubic forces are 31.6% of the harmonic ones, and we trust force constants of the lattice at rest only up to 30%. The fitted force constants give no imaginary phonon.", "Its phonons' widths are on average 31.7% of their frequencies, counting none as over 100%, where we trust this perturbation theory only up to 8%. Without four-phonon scattering, whose calculated rates are unsure once they are so high, the mean width would be 12.0%. The solution itself came to 0.72 W/(m K), as a mean over directions. That and the figures below may be far off, and count as no values. In our tests, crystals that were too anharmonic mostly came out at 0.4 to 0.9 times their measured conductivities, but CuI at 4 times. The force constants were fitted to the forces in 158 randomly displaced supercells, with Born charges found by perturbation theory with r²SCAN.", "By direction, the solution came to 0.84 W/(m K) in the plane of a and b, and 0.49 along c.", "The heat capacity is 2.37 MJ/(m³ K). In displacements as large as classical thermal motion's, the cubic forces are 32% of the harmonic ones. The strongest bonds set that figure, which says little of a loosely held atom. Over all the modes, most of which carry little heat, the phonons' widths are on average 31.7% of their frequencies, and would be 12.0% without four-phonon scattering. Four-phonon collisions make 48% of the scattering of those that carry the heat.", "Half of the heat is carried by phonons below 121 cm⁻¹, and nine tenths below 425, in a spectrum that reaches 536. Half is carried by free paths of over 0.36 nm, in modes that hold 6.7% of the heat capacity. Half is carried by phonons that are faster than 1.8 km/s, and half by those that live longer than 0.19 ps. These medians follow whichever modes still carry the heat, so more scattering can raise them.", "By frequency, in steps of 50 cm⁻¹ from zero, the shares of the heat are 31, 14, 13, 19, 4, 2, 2, 4, 3 and 4%, with 3% above 500. By branch, counted from the lowest at each wavevector, the first 6 carry 8, 13, 9, 2, 3 and 7%, and the other 21 together 58%.", "These are the 8 modes with the largest shares of the heat on this mesh of 1,089 wavevectors, each with its number of equivalent wavevectors, its frequency, speed and lifetime, and their joint share: branch 3 at q = (1/11, 0, 0), ×6, 28 cm⁻¹, 4.1 km/s, 1.5 ps, 4.2%; branch 3 at q = (1/11, 0, 1/9), ×12, 31 cm⁻¹, 3.3 km/s, 0.98 ps, 3.0%; branch 2 at q = (1/11, 0, 1/9), ×12, 15 cm⁻¹, 1.9 km/s, 2.9 ps, 3.0%; branch 2 at q = (1/11, 0, 0), ×6, 13 cm⁻¹, 2.0 km/s, 4.4 ps, 2.7%; branch 1 at q = (1/11, 0, 1/9), ×12, 14 cm⁻¹, 1.5 km/s, 1.9 ps, 1.3%; branch 2 at q = (1/11, 1/11, 0), ×6, 21 cm⁻¹, 1.9 km/s, 2.4 ps, 1.1%; branch 2 at q = (2/11, −1/11, 1/9), ×6, 20 cm⁻¹, 1.6 km/s, 2.3 ps, 0.7%; branch 1 at q = (1/11, 0, 0), ×6, 8 cm⁻¹, 1.1 km/s, 3.7 ps, 0.7%. The modes nearest Γ also stand for the longer waves that the mesh misses, so their shares, and those of the lowest frequencies, depend on the mesh. The four-phonon rates are sampled at random, so the lifetime and share of a mode that is scattered mostly that way can be far off.", "It would be 30% higher without four-phonon scattering, the same with one isotope of each element, and the same by relaxation times. Tunnelling between modes gives 77% of it, or 0.55 W/(m K), which is left out of the shares of the heat above. In grains of 100 nm, whose walls scatter every phonon, it is 0.72 W/(m K), or 100% as much. That includes 0.55 W/(m K) of tunnelling, which was calculated again with the walls' scattering added to the modes' widths. Of the heat in those grains, tunnelling aside, half is carried below 124 cm⁻¹ and nine tenths below 428, and the lowest three branches carry 30%. With tunnelling, the conductivity within such a grain is 0.83 W/(m K) along a, 0.83 along b and 0.49 along c. Tunnelling isn't calculated again for the mean values without four-phonon scattering and with one isotope of each element, but is held at 0.55 W/(m K).", "By the fitted force constants, the lowest optical mode at Γ is 50 cm⁻¹, moving the atoms mostly perpendicular to c, with 66% of its kinetic energy on In and 21% on F; and the lowest mode of the waves that double the cell, at M, is 26 cm⁻¹, with 74% of its kinetic energy on In and 21% on F. Under 40 cm⁻¹ the fit can be off by tens of cm⁻¹, and can hide a weak instability. A mode can be low because its atoms are heavy, so these shares needn't show which atom is held most loosely.", "At 600 K its phonons are strongly damped. Heat then also shifts their frequencies, which is left out, and can change the value by a third or more.", "A separate calculation of its harmonic spectrum, by frozen waves, found no imaginary mode at its own wavevectors."]}, "run_times": {"this_property": ["Drawing of randomly displaced supercells: 1 s on 4 vCPUs (AMD EPYC).", "r²SCAN single point, 36 runs (45 atoms): from 5 s (2×2×2 k-mesh) to 14 s (12 k-points) on 16 vCPUs, summing to 4.9 min.", "r²SCAN single point, 126 runs: from 8 s (27 atoms, 2×2×2 k-mesh) to 23 s (36 atoms, 12 k-points) on 4 vCPUs (AMD EPYC), summing to 31 min.", "r²SCAN DFPT permittivity and Born charges with their ground state (9 atoms, 81 k-points, further k-points of its own for the field's response): 17 s on 4 vCPUs (AMD EPYC).", "phono3py and FourPhonon, phonon Boltzmann transport with three-phonon scattering and randomly sampled four-phonon processes, after a fit of force constants to given forces (9 atoms, 1,089 three-phonon q-points): 10 min on 16 vCPUs (AMD EPYC).", "Together these used 6.2 vCPU-hours."]}}